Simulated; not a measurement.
{"formula": "Ca3MgTe4", "space_group": "P4/mmm", "property": "spin–orbit splittings at the band edges", "method": {"name": "r²SCAN with spin–orbit coupling", "program": "dft", "known_error": "In our tests on 11 semiconductors with no atom heavier than tellurium, r²SCAN's split-off energies were typically 5% under the measured ones (in Carrier and Wei, arXiv:cond-mat/0403409), while its gaps are usually too narrow, and its spin splittings have had only one test against measurement (Sakano et al., arXiv:1205.3005)."}, "notes": ["The bands, and so the gap, were made self-consistent with spin–orbit coupling, with no atom moved.", "The crystal has an inversion, which with time reversal keeps every level twofold, so no band's spins are split.", "The remaining notes are on the crystal's structure and ground state.", "The gap in r²SCAN+rVV10 is typically 20 to 30% too narrow, by our tests.", "With spin–orbit coupling a gap in r²SCAN+rVV10 is usually too narrow, so it needn't be nearer the real one than the gap without."], "structure": {"cell": {"a": 4.432, "c": 12.46}, "sites": [["Ca", "1a", 0, 0, 0], ["Ca", "2h", 0.5, 0.5, 0.2533], ["Mg", "1b", 0, 0, 0.5], ["Te", "1c", 0.5, 0.5, 0], ["Te", "1d", 0.5, 0.5, 0.5], ["Te", "2g", 0, 0, 0.259]], "relaxed_in": "r²SCAN+rVV10", "starting_structure": "a calculated one from the Alexandria database"}, "values": {"r²SCAN_gap_without_the_coupling_eV": 1.88, "r²SCAN_gap_with_the_coupling_eV": 1.6, "valence_top_at": "Γ", "conduction_bottom_at": "Γ", "valence_spin_splitting_meV": 0, "valence_spin_splitting_coefficient_α_eV_Å": 0, "conduction_spin_splitting_meV": 0, "conduction_spin_splitting_coefficient_α_eV_Å": 0}, "ground_state": {"method": "r²SCAN+rVV10", "program": "dft", "energy_above_hull_meV_per_atom": 36, "magnetic_order": "none"}, "notes_on_the_results": {"notes": ["Without the coupling, the valence edge at Γ has three levels within 49 meV. With it, the second pair of levels there lies 36 meV lower than the first, and the third 747 meV lower. The closest fit to one threefold level has a split-off energy of 728 meV. That doesn't count as a value, since without the coupling another level lies 693 meV lower, and the coupling here may be strong enough to mingle the two.", "Without the coupling, the conduction edge isn't a threefold level that lies clear of the other bands, so it gets no split-off energy."]}, "run_times": {"this_property": ["r²SCAN single point, 2 runs (8 atoms): 6 s (36 k-points) and 8 s (144 k-points) on 4 vCPUs (AMD EPYC).", "r²SCAN single point with band energies, 2 runs (8 atoms, 36 k-points): 6 s (bands at 6 k-points) and 11 s (bands at 39 k-points) on 4 vCPUs (AMD EPYC).", "r²SCAN+SOC single point with band energies (8 atoms, 36 k-points, with a search for the band edges over many further k-points): 10 s on 16 vCPUs (AMD EPYC).", "Together these used 4.7 vCPU-minutes."]}}